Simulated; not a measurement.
{"formula": "Yb(OH)3", "space_group": "R-3", "property": "orbital make-up of the electronic states", "method": {"name": "r²SCAN, with Löwdin's projections of the states", "program": "our DFT code", "known_error": "In our tests on 61 crystals, our DFT code and VASP agreed within 0.05 eV on a centre and 1 point on a share nine times in ten, but another choice of orbitals often changes a share by 10 to 60% of itself, and typically moves a centre by 0.1 eV, or by 0.3 for an early metal's d and 0.7 for a metal's p."}, "notes": ["Our DFT code projects the states on free atoms' orbitals, made orthogonal by Löwdin's method, and our own script averages over energy, so counts and shares are approximate.", "A shell's centre is the mean energy of the middle 80% of its filled states, over all its element's atoms, and its marks are the means around their 10% and 90% points. Its count includes its share of the bonds, so a formally empty shell has one too.", "What a shell has below the lowest energy that is counted, as in the 2s bands of N, O and F, is left out, so its count can be short.", "Energies are from the valence-band top, and states are counted down to −12 eV. A shell may have gaps between its marks, so its centre is a mean and needn't be a level. Weight in a distant band can pull a mark far out, and the centre too.", "The shares of the highest filled and the lowest empty state are means over any states that are degenerate with them. Those within 0.3 eV can differ, since a flatter band nearby can outweigh that state.", "The rest of the states lies in shells that aren't named, such as most elements' outer s, or in no orbital, as between the atoms. Most metals' empty p shells aren't projected on, so their neighbours' counts and shares take in part of that weight.", "The d shell of Yb is wide enough to take in part of the neighbours' states, so its weight in the filled states can be too high.", "These states are calculated without spin–orbit coupling, which would split Yb 4f.", "The remaining notes are on the crystal's structure and ground state.", "r²SCAN binds trivalent Yb too weakly, by about 0.6 eV for each Yb atom beyond its usual error, and divalent YbCl₂ by 0.4, in our tests against measurement. It also puts Yb's filled 4f levels too high, which narrows the gap of a compound of divalent Yb or closes it.", "Beside the open 4f shell of trivalent Ce, Eu or Yb, the gap in r²SCAN usually opens at the 4f levels, and was 4 to 8 times too narrow in our tests on five oxides.", "With spin–orbit coupling a gap in r²SCAN is usually too narrow, so it needn't be nearer the real one than the gap without.", "r²SCAN can choose the wrong magnetic order, or give one to a crystal that really has none."], "caution": "The crystal's structure or ground state is in some doubt; see the notes after the results.", "structure": {"cell": {"a": 11.577, "c": 7.13}, "sites": [["Yb", "3a", 0, 0, 0], ["Yb", "9e", 0.5, 0, 0], ["O", "18f", 0.0035, 0.1669, 0.1658], ["O", "18f", 0.0505, 0.2666, 0.6026], ["H", "18f", 0.0364, 0.7939, 0.9155], ["H", "18f", 0.092, 0.2274, 0.6814]], "relaxed_in": "r²SCAN", "starting_structure": "a guess, made by putting other elements into another crystal's structure, and relaxing or resizing it with learned potentials"}, "values": {"filled_shells": {"Yb 5d": {"electrons_per_atom": 1.1, "centre_eV": -3.39, "lower_mark_eV": -6.1, "upper_mark_eV": -1.6}, "Yb 4f": {"electrons_per_atom": 13.0, "centre_eV": -1.32, "lower_mark_eV": -2.4, "upper_mark_eV": -0.3}, "O 2p": {"electrons_per_atom": 5.0, "centre_eV": -2.96, "lower_mark_eV": -5.8, "upper_mark_eV": -1.1}, "H 1s": {"electrons_per_atom": 0.3, "centre_eV": -5.65, "lower_mark_eV": -6.3, "upper_mark_eV": -4.9}}, "shares_within_0.3_eV_of_the_valence_band_top_percent": {"Yb 4f": 86, "O 2p": 13, "the rest": 1}, "shares_within_0.3_eV_of_the_conduction_band_bottom_percent": {"Yb 4f": 92, "O 2p": 7, "the rest": 1}, "shares_of_the_highest_filled_state_percent": {"Yb 4f": 72, "O 2p": 27, "the rest": 1}, "shares_of_the_lowest_empty_state_percent": {"Yb 4f": 95, "O 2p": 4, "the rest": 1}, "other_spins_edge_below_the_valence_band_top_eV": 0.61, "other_spins_edge_above_the_conduction_band_bottom_eV": 3.64, "top_and_bottom_have_opposite_spins": false}, "ground_state": {"method": "r²SCAN", "program": "our DFT code", "energy_above_hull_meV_per_atom": 0, "magnetic_order": "ferromagnetic", "kind_of_order_is_decided_in_this_method": false}, "notes_on_the_results": {"notes": ["The remaining notes are on the crystal's structure and ground state.", "Learned potentials relaxed some other structures of this formula and put them higher, and DFT didn't calculate them, so one may still be lower.", "The magnetic order is undecided, since the lowest states are too close to rank with confidence.", "The gap depends on the order: in r²SCAN and on the same k-points, another state, with opposed spins and no net moment, has a gap that is 0.06 eV wider."]}, "run_times": {"this_property": ["Our DFT code, r²SCAN single point with density of states (28 atoms, 5×5×5 k-mesh, 10×10×10 k-mesh for the density of states, spin-polarised): 4.1 min on 16 vCPUs (Intel Xeon)."]}}